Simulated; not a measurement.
{"material": "amorphous Sb₅₈Se₄₂", "family": "infrared chalcogenide glasses", "design": {"base": "Se", "second": "Sb", "second_percent": 58, "third": null, "third_percent": 0, "fourth": null, "fourth_percent": 0}, "nominal_atomic_percent": {"Sb": 58.0, "Se": 42.0}, "method": "One cell of this glass, which learned potentials quenched from the melt and DFT then relaxed. One cell's values scatter about the glass's. The melts were cooled under a load, which was chosen to bring six trial glasses near their measured densities. So fast a quench leaves more disorder than a real glass has, and the composition may really crystallise or unmix. The cells were relaxed in r²SCAN+rVV10 at one k-point, without spin, first by VASP and then more tightly by our DFT code, which moved this cell's atoms by up to 0.22 Å. The density, the neighbours, the spectrum and HSE06's levels are our DFT code's, of the cells as it left them. The moduli, the formation energy and any dielectric constant are VASP's, of the cells as VASP had left them. A cell counts as relaxed if no force is over 0.15 eV/Å. A learned potential proposes how the ions follow a strain or a field, and directions in which it slides are pinned. That can leave one cell's modulus a fifth too high. The moduli are Voigt's averages, an upper bound. Neighbours are counted within 0.4 Å of the sum of their covalent radii but not across four-membered rings, and their means are over the atoms. The mean bond length averages each kind of bond's median. The formation energy is from the elements' crystals and molecules, whose runs had their own cutoff and k-meshes, with no correction. The electrons' responses are plain r²SCAN's. The spectrum is our DFT code's, of independent electrons on a 2×2×2 mesh, with the empty bands raised by HSE06's shift. Tauc's line is fitted where α is 100,000 to 400,000 per cm. The index is at 1550 nm, from that spectrum alone. The index leaves out the defects' absorption, below the Tauc gap or under 0.25 eV in r²SCAN. A nearly gapless cell's index can be a fifth from the others'. In plain r²SCAN this cell's gap is 0.49 eV at Γ, but 0.35 eV on the spectrum's mesh, so a gap at Γ overstates its band gap.", "check_against_measurements": {"summary": "Against measurements on chalcogenide films and glasses, this method's mean error, and its root-mean-square error in a change, were: density 3% low and 4% (32 cases, and 1 with no value); Young's modulus 14% low and 20% (32 cases); index 7% high and 11% (18 cases); dielectric constant κ 4% high and 24% (8 cases, and 2 with no value); Tauc gap 22% low and 29% (27 cases). Over amorphous materials of all sorts, they were 1% high and 2% for 50 bond lengths, and 1% high and 13% for 53 coordination numbers. Between like materials the Tauc gap did no better than predicting no change. There were too few cases to judge dielectric constant κ. No formation energy or thermal conductivity was compared. The check didn't have our DFT code's relaxation, spectra and levels, so the errors with those are untested.", "properties": {"density": {"bar": "met", "least_change_taken_as_resolved": "10%"}, "Young's modulus": {"bar": "missed, with an error in a change of 20%, against a bar of 13% and 44% for predicting no change", "least_change_taken_as_resolved": "22%"}, "refractive index": {"bar": "missed, with an error in a change of 11%, against a bar of 3.5% and 22% for predicting no change", "least_change_taken_as_resolved": "13%"}, "mean bond length": {"bar": "missed, with an error in a change of 2.7% among films, against a bar of 2% and 22% for predicting no change", "least_change_taken_as_resolved": "4%"}, "mean coordination number": {"bar": "missed, with an error in a change of 13% (15% among films), against a bar of 10% and 69% for predicting no change", "least_change_taken_as_resolved": "17%"}}, "failed": {"Tauc gap, between like materials": "an error in a change of 29%, against a bar of 9% and 24% for predicting no change"}}, "atoms_in_the_cell": {"Sb": 58, "Se": 42}, "density_g_per_cm3": 5.617, "youngs_modulus_gpa": null, "mean_coordination": 2.78, "mean_bond_length_angstrom": 2.74, "formation_energy_ev_per_atom": -0.083, "refractive_index": 4.387, "tauc_gap_ev": 0.734, "bulk_modulus_gpa": null, "shear_modulus_gpa": null, "hse06_gap_between_levels_at_gamma_ev": 0.692, "failures": ["It gave no response to a field. The electrons didn't reach self-consistency."], "structure_from_the_learned_potential": {"cubic_cell_side_angstrom": 14.362, "positions_angstrom": {"Sb": [[2.391, 9.635, 8.661], [3.782, 4.514, 11.678], [6.207, 8.596, 0.213], [14.164, 12.367, 9.344], [1.836, 9.356, 3.708], [8.301, 6.376, 2.756], [9.301, 12.659, 10.631], [3.874, 0.916, 3.331], [10.552, 6.847, 6.031], [1.109, 0.691, 6.538], [8.569, 10.824, 12.829], [12.631, 7.591, 9.376], [1.605, 2.742, 3.421], [7.803, 10.231, 3.077], [5.717, 0.893, 11.432], [9.534, 10.749, 6.646], [6.463, 7.043, 11.498], [12.729, 12.652, 5.429], [12.782, 0.579, 8.207], [9.5, 3.968, 14.165], [0.811, 6.938, 11.986], [11.982, 2.529, 5.68], [14.33, 5.935, 4.202], [1.824, 9.574, 0.823], [12.679, 10.11, 13.257], [13.86, 7.925, 0.556], [8.518, 2.471, 2.27], [13.64, 13.014, 0.523], [5.113, 3.197, 8.14], [9.661, 12.941, 3.198], [3.662, 11.376, 12.529], [9.677, 8.346, 9.911], [13.962, 4.197, 7.13], [4.795, 2.174, 0.585], [0.567, 6.965, 7.786], [2.688, 13.25, 1.581], [8.305, 3.113, 5.203], [3.91, 12.163, 8.631], [2.188, 3.32, 6.162], [8.083, 5.196, 8.473], [6.998, 0.274, 0.963], [5.949, 8.026, 2.988], [6.129, 11.5, 5.203], [11.14, 14.135, 13.859], [5.542, 3.635, 4.591], [12.848, 3.486, 1.501], [3.053, 13.322, 5.374], [0.949, 5.055, 1.65], [7.618, 0.661, 6.674], [14.302, 9.494, 10.922], [3.609, 7.556, 14.098], [1.02, 1.189, 12.505], [13.366, 8.545, 3.412], [11.628, 3.223, 10.695], [3.673, 6.651, 6.427], [14.192, 2.668, 9.572], [5.828, 11.418, 0.145], [13.735, 0.789, 4.216]], "Se": [[10.376, 8.883, 12.731], [7.898, 0.31, 12.843], [10.264, 13.407, 5.971], [9.789, 8.535, 3.309], [7.433, 2.653, 9.246], [10.719, 0.915, 2.525], [4.194, 9.153, 6.759], [2.079, 13.629, 9.726], [5.037, 0.708, 7.288], [5.982, 3.294, 12.75], [8.567, 8.041, 7.373], [0.433, 12.807, 12.59], [1.925, 3.754, 13.257], [5.969, 4.286, 2.124], [6.879, 13.904, 4.373], [11.938, 11.624, 3.198], [3.87, 0.147, 13.173], [6.103, 5.97, 5.702], [11.045, 5.194, 8.043], [3.427, 2.532, 9.999], [11.674, 12.801, 11.626], [5.584, 6.086, 9.211], [7.267, 9.304, 10.489], [10.03, 11.868, 0.497], [4.531, 11.424, 2.408], [10.692, 10.963, 9.025], [10.512, 1.176, 9.409], [0.641, 0.959, 0.781], [8.87, 5.822, 10.918], [11.525, 5.414, 0.449], [11.84, 4.491, 3.833], [1.964, 6.025, 9.789], [12.327, 8.656, 6.5], [3.838, 8.756, 11.764], [2.737, 6.708, 3.977], [0.725, 11.08, 7.205], [12.805, 6.018, 11.518], [8.163, 6.154, 0.107], [7.289, 11.641, 7.557], [12.778, 2.104, 12.838], [5.453, 12.165, 10.768], [1.244, 12.33, 3.634]]}}, "structure_relaxed_by_dft": {"cubic_cell_side_angstrom": 14.531, "positions_angstrom": {"Sb": [[2.422, 9.749, 8.762], [3.745, 4.524, 11.888], [6.173, 8.829, 0.201], [14.38, 12.528, 9.498], [1.945, 9.747, 3.544], [8.258, 6.512, 2.829], [9.48, 12.717, 10.733], [3.706, 0.98, 3.288], [10.734, 6.913, 6.165], [1.051, 0.639, 6.495], [8.727, 10.903, 12.963], [12.723, 7.483, 9.585], [1.467, 2.863, 3.49], [7.981, 10.39, 3.058], [6.047, 1.215, 11.632], [9.708, 11.141, 6.687], [6.579, 7.057, 11.606], [12.739, 12.751, 5.423], [12.98, 0.444, 8.275], [9.576, 4.09, 14.337], [0.763, 6.875, 12.104], [11.989, 2.687, 5.711], [0.204, 6.232, 4.227], [1.826, 9.836, 0.645], [12.856, 10.163, 13.365], [14.068, 8.101, 0.605], [8.756, 2.646, 2.255], [13.713, 13.247, 0.471], [5.36, 3.093, 8.369], [9.73, 13.169, 2.702], [3.77, 11.465, 12.553], [9.733, 8.398, 10.008], [14.233, 4.075, 7.179], [4.902, 2.236, 0.674], [0.426, 6.852, 7.911], [2.615, 13.582, 1.398], [8.321, 3.048, 5.836], [3.908, 12.272, 8.759], [2.273, 3.22, 6.211], [8.287, 5.268, 8.555], [7.278, 0.527, 0.91], [5.994, 8.328, 2.985], [6.242, 11.697, 5.133], [11.426, 14.507, 13.759], [5.7, 3.603, 4.808], [12.97, 3.672, 1.596], [2.953, 13.449, 5.237], [0.955, 5.175, 1.673], [7.576, 0.48, 6.908], [14.443, 9.44, 11.032], [3.602, 7.781, 14.214], [1.287, 1.038, 12.752], [13.684, 8.836, 3.398], [11.8, 3.102, 10.719], [3.65, 6.717, 6.465], [14.39, 2.561, 9.63], [5.88, 11.66, 0.035], [13.699, 0.795, 4.264]], "Se": [[10.538, 8.96, 12.829], [8.224, 0.557, 12.976], [10.365, 13.602, 6.181], [9.847, 8.607, 3.386], [7.494, 2.415, 9.771], [10.925, 0.944, 2.237], [4.133, 9.234, 6.808], [2.129, 13.781, 9.875], [5.001, 0.634, 7.53], [6.044, 3.485, 13.048], [8.549, 7.78, 7.504], [0.481, 12.868, 12.832], [2.026, 3.609, 13.55], [6.122, 4.265, 2.328], [6.936, 14.167, 4.513], [11.868, 11.726, 3.215], [3.86, 0.094, 13.662], [6.067, 6.026, 5.76], [11.104, 5.162, 8.128], [3.533, 2.558, 10.215], [11.857, 12.877, 11.707], [5.692, 6.091, 9.404], [7.36, 9.373, 10.609], [10.293, 12.028, 0.329], [4.571, 11.859, 2.264], [10.767, 11.034, 9.113], [10.721, 1.035, 9.484], [0.495, 1.022, 0.762], [9.008, 5.988, 11.121], [11.584, 5.561, 0.575], [11.879, 4.545, 3.863], [1.982, 6.12, 9.914], [12.406, 8.722, 6.793], [3.929, 8.874, 11.841], [2.846, 6.764, 3.988], [0.765, 11.252, 7.338], [12.995, 5.818, 11.666], [8.197, 6.26, 0.207], [7.292, 11.565, 7.511], [12.971, 2.101, 12.879], [5.509, 12.334, 10.82], [1.096, 12.381, 3.677]]}}, "structure_as_vasp_had_left_it": {"cubic_cell_side_angstrom": 14.516, "positions_angstrom": {"Sb": [[2.438, 9.768, 8.722], [3.754, 4.533, 11.917], [6.219, 8.818, 0.215], [14.37, 12.544, 9.465], [1.893, 9.586, 3.624], [8.199, 6.492, 2.887], [9.485, 12.682, 10.667], [3.721, 0.953, 3.318], [10.762, 6.902, 6.131], [1.024, 0.692, 6.511], [8.697, 10.889, 12.898], [12.745, 7.565, 9.566], [1.489, 2.881, 3.471], [7.964, 10.395, 3.107], [5.964, 1.135, 11.621], [9.692, 11.11, 6.693], [6.607, 6.969, 11.578], [12.742, 12.767, 5.409], [12.941, 0.507, 8.272], [9.515, 4.06, 14.315], [0.835, 6.93, 12.047], [12.011, 2.752, 5.687], [0.04, 6.126, 4.164], [1.864, 9.777, 0.725], [12.848, 10.19, 13.325], [14.057, 8.08, 0.553], [8.727, 2.625, 2.256], [13.682, 13.181, 0.451], [5.289, 3.132, 8.423], [9.707, 13.166, 2.678], [3.761, 11.459, 12.585], [9.704, 8.28, 9.976], [14.238, 4.132, 7.176], [4.859, 2.202, 0.69], [0.455, 6.922, 7.87], [2.574, 13.482, 1.506], [8.379, 3.142, 5.829], [3.955, 12.289, 8.752], [2.292, 3.256, 6.198], [8.379, 5.08, 8.467], [7.244, 0.5, 0.919], [5.955, 8.35, 3.013], [6.234, 11.798, 5.162], [11.404, 14.492, 13.723], [5.689, 3.59, 4.836], [12.974, 3.604, 1.462], [2.928, 13.433, 5.306], [0.953, 5.176, 1.607], [7.603, 0.564, 6.997], [14.475, 9.509, 10.995], [3.648, 7.737, 14.219], [1.331, 1.002, 12.769], [13.576, 8.773, 3.352], [11.781, 3.162, 10.742], [3.564, 6.736, 6.389], [14.371, 2.608, 9.642], [5.883, 11.648, 0.088], [13.693, 0.833, 4.242]], "Se": [[10.537, 8.971, 12.769], [8.155, 0.493, 12.955], [10.376, 13.579, 6.225], [9.813, 8.583, 3.465], [7.449, 2.4, 9.775], [10.921, 0.947, 2.193], [4.147, 9.227, 6.763], [2.148, 13.78, 9.859], [5.006, 0.646, 7.535], [6.02, 3.439, 13.028], [8.53, 7.632, 7.442], [0.495, 12.827, 12.804], [1.999, 3.604, 13.547], [6.111, 4.239, 2.351], [6.994, 14.255, 4.549], [11.848, 11.724, 3.214], [3.86, 0.098, 13.637], [5.988, 6.032, 5.732], [11.159, 5.181, 8.155], [3.474, 2.566, 10.238], [11.86, 12.852, 11.663], [5.734, 5.987, 9.361], [7.343, 9.298, 10.557], [10.25, 12.004, 0.305], [4.572, 11.773, 2.335], [10.767, 10.966, 9.102], [10.692, 1.088, 9.524], [0.507, 0.958, 0.794], [9.03, 5.96, 11.191], [11.572, 5.509, 0.486], [11.925, 4.567, 3.765], [2.033, 6.17, 9.84], [12.365, 8.778, 6.758], [3.908, 8.877, 11.865], [2.746, 6.827, 3.897], [0.785, 11.274, 7.291], [13.043, 5.872, 11.62], [8.191, 6.26, 0.257], [7.295, 11.612, 7.543], [12.951, 2.121, 12.892], [5.528, 12.303, 10.85], [1.096, 12.425, 3.666]]}}, "notes_on_the_results": {"why_null": "Values of youngs_modulus_gpa, bulk_modulus_gpa and shear_modulus_gpa that aren't known to be sound are left out."}, "run_times": ["melt and quench on a learned NEP in LAMMPS, and an anneal on PET-MAD-S 1.6, 6 runs (100 atoms): 1,159 to 1,440 s each on 4 vCPUs (AMD EPYC).", "r²SCAN+rVV10 relaxation in our DFT code, 6 runs (100 atoms): 71 to 206 s each on 8 vCPUs (AMD EPYC, Intel Xeon).", "r²SCAN optical spectrum and HSE06 levels in our DFT code, 6 runs (100 atoms): 118 to 335 s each on 16 vCPUs (AMD EPYC, Intel Xeon)."]}